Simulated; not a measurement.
{"material": "amorphous Sn₆₈In₃₂ oxide", "nominal_atomic_percent": {"In": 11.27, "O": 64.79, "Sn": 23.94}, "how_its_cells_were_made": "The learned potential PET-MAD-S 1.6 cooled 6 melts of about 100 atoms (starting temperature 3500 to 3800 K) at 77 to 83 K/ps, with its pressure corrected to DFT's, to 45% of their starting temperature, and then to 300 K in a few ps. VASP, in r²SCAN+rVV10 without spin, then relaxed each glass's atoms and volume at 0 K. Springs kept the hot anions from pairing. So fast a quench leaves more disorder than a real glass has, and the composition may really crystallise or unmix.", "cell": "Number 6 of 6. One cell's values scatter about the glass's.", "atoms_in_the_cell": {"In": 12, "O": 66, "Sn": 24}, "structure": {"method": "A learned potential's quench, last relaxed in r²SCAN+rVV10 by our DFT code.", "cubic_cell_side_angstrom": 10.867, "positions_angstrom": {"In": [[0.33, 3.33, 6.83], [2.13, 4.65, 9.22], [4.87, 1.8, 4.08], [8.37, 3.16, 4.09], [0.78, 3.96, 1.48], [4.88, 10.1, 5.95], [1.49, 7.18, 1.31], [0.6, 1.16, 9.42], [7.18, 7.19, 10.15], [10.03, 9.27, 10.34], [7.95, 5.07, 7.01], [1.86, 0.01, 6.33]], "O": [[6.08, 3.82, 0.74], [1.99, 2.62, 8.42], [1.25, 10.0, 10.05], [3.37, 10.34, 1.54], [7.31, 3.07, 7.16], [9.55, 0.01, 2.69], [3.06, 4.63, 0.18], [9.3, 1.5, 5.2], [10.55, 8.29, 1.21], [8.26, 9.72, 5.1], [5.76, 8.1, 5.42], [10.29, 2.61, 2.79], [4.82, 1.39, 6.71], [2.23, 3.08, 2.7], [3.15, 10.75, 8.06], [4.02, 8.05, 7.78], [6.43, 3.07, 4.68], [4.96, 9.48, 9.91], [7.77, 1.94, 10.73], [7.66, 1.72, 2.48], [9.26, 8.97, 7.45], [8.27, 0.55, 8.14], [5.4, 6.02, 9.83], [8.21, 4.62, 9.07], [9.67, 7.25, 9.43], [1.21, 4.51, 5.24], [9.75, 7.3, 3.75], [5.88, 7.24, 1.14], [9.51, 4.24, 5.72], [10.12, 2.61, 8.5], [3.12, 7.9, 0.15], [4.16, 5.54, 2.67], [1.42, 8.09, 8.07], [3.87, 1.61, 10.6], [0.59, 7.03, 5.83], [0.15, 5.24, 8.24], [5.93, 1.32, 9.3], [6.24, 10.63, 1.29], [4.54, 1.96, 2.12], [0.13, 10.15, 4.88], [1.18, 5.62, 2.85], [2.86, 9.08, 5.57], [6.38, 9.73, 7.3], [5.86, 5.34, 6.41], [1.18, 2.12, 0.37], [3.87, 3.41, 5.07], [3.43, 6.34, 4.96], [9.9, 0.45, 10.7], [9.84, 3.61, 0.41], [1.19, 1.85, 5.57], [4.4, 8.54, 3.0], [5.95, 0.01, 4.25], [4.61, 3.64, 8.27], [1.44, 0.39, 2.76], [0.21, 0.15, 7.56], [8.08, 8.71, 2.47], [7.86, 9.18, 10.17], [8.88, 6.73, 6.26], [0.73, 5.61, 0.03], [3.03, 5.68, 7.64], [9.18, 4.93, 3.14], [8.43, 6.18, 0.6], [1.46, 8.38, 3.09], [3.4, 0.36, 4.67], [6.9, 7.1, 8.02], [6.82, 6.07, 3.74]], "Sn": [[7.53, 8.28, 6.4], [6.72, 10.38, 9.11], [9.3, 1.77, 1.18], [10.57, 5.64, 4.52], [3.96, 1.76, 8.58], [4.97, 6.25, 7.95], [0.11, 1.2, 4.03], [4.86, 9.05, 1.03], [10.46, 7.28, 7.58], [9.78, 5.28, 10.12], [2.79, 9.77, 3.43], [8.15, 2.47, 8.83], [5.41, 3.35, 6.43], [4.82, 5.29, 0.75], [9.39, 10.78, 6.49], [10.37, 9.06, 3.11], [5.85, 1.84, 0.6], [8.22, 6.67, 2.52], [2.75, 4.6, 3.94], [2.71, 1.45, 1.43], [5.08, 6.9, 3.95], [2.49, 7.3, 6.48], [7.48, 10.54, 3.08], [2.88, 9.07, 9.28]]}}, "density": {"method": "The volume that VASP's r²SCAN+rVV10 gave after the learned potential's quench.", "known_error": "It was 4% from the measured density (root mean square) in 45 oxide glasses and dense films.", "g_per_cm3": 6.84}, "thermal_conductivity": {"method": "Calculated by the harmonic theory of Allen and Feldman, in r²SCAN+rVV10 without spin, by our plane-wave PAW DFT code. That relaxed the cell's atoms again at its volume, to 0.003 eV/Å, and found its force constants by perturbation theory, at 500 eV and Γ. They were interpolated to 4×4×4 wavevectors, with the long-ranged forces of the Born charges. A mode's diffusivity sums its couplings to the others by the heat flux, and we gave that sum's delta function a Gaussian's standard deviation of 1 meV, which is four spacings of the lower half of the modes. The modes have Bose–Einstein statistics, and the structure is frozen at every temperature. Anharmonicity, the long free paths of sound waves, any electrons' heat and a film's interfaces are left out.", "known_error": "It usually reads low, and it failed its check on films. For about 55 bulk oxide glasses at room temperature, it gave a median 0.8 of the measured value, and 0.65 to 1.1 for eight in ten. About a quarter of those were measured as diffusivities, which we multiplied by our own heat capacities. For 19 oxide and nitride films the median was 0.8 too, but that range was 0.5 to 1.6, and it predicted the changes between one laboratory's films no better than assuming none. In–Zn and In–Ga–Zn oxides read 0.45 to 0.75, and no oxide of Hf or Zr could be checked. Other temperatures are nearly unchecked, and the cold values can be much lower still, as Si₃N₄'s was at 100 K.", "cautions": ["Some of these results are doubtful; see the notes after them."], "at_300_k_w_per_m_k": 0.845, "along_x_y_and_z_at_300_k_w_per_m_k": [0.887, 0.83, 0.82], "by_temperature_w_per_m_k": {"100 K": 0.46, "150 K": 0.612, "200 K": 0.719, "250 K": 0.793, "300 K": 0.845, "400 K": 0.909, "500 K": 0.944, "600 K": 0.965}, "notes_on_the_results": {"cautions": ["In this cell, some interpolated modes away from Γ are imaginary, and are left out."]}}, "dielectric_response": {"method": "Perturbation theory in r²SCAN+rVV10 by our DFT code, on a shifted 2×2×2 mesh, with the ions' part from the harmonic modes at Γ. One soft mode can dominate that part in a cell.", "known_error": "These weren't themselves checked against measurements. In 356 oxide cells both constants were a median 2% above those of a method in VASP, whose static constant erred by about 25% against measured oxides. That one was 1.6 to 1.8 times too high for five of nine films with much La or Zr, and only 0.4 to 0.6 of the four highest measured constants, those of Nb₂O₅, SrTa₂O₆, LaLuO₃ and a bismuth borate.", "electronic_dielectric_constant": 4.47, "static_dielectric_constant": 16.9, "mean_born_charges_e": {"In": 3.4, "O": -2.13, "Sn": 4.15}}, "run_times": ["r²SCAN+rVV10 relaxation, perturbation theory with a field and Allen–Feldman sums in our DFT code (102 atoms): 666 s on 16 vCPUs (AMD EPYC)."]}